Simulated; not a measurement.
{"formula": "RbTl2InBr6", "space_group": "R-3", "property": "spin–orbit splittings at the band edges", "method": {"name": "r²SCAN with spin–orbit coupling", "program": "dft", "known_error": "In our tests on 11 semiconductors with no atom heavier than tellurium, r²SCAN's split-off energies were typically 5% under the measured ones (in Carrier and Wei, arXiv:cond-mat/0403409), while its gaps are usually too narrow, and its spin splittings have had only one test against measurement (Sakano et al., arXiv:1205.3005)."}, "notes": ["The bands, and so the gap, were made self-consistent with spin–orbit coupling, with no atom moved.", "The crystal has an inversion, which with time reversal keeps every level twofold, so no band's spins are split.", "Coordinates of k are in the reciprocal axes of the conventional cell.", "The remaining notes are on the crystal's structure and ground state.", "Without spin–orbit coupling, the gap in r²SCAN+rVV10 of a halide of Tl or Pb is typically about 10% too narrow."], "values": {"r²SCAN_gap_without_the_coupling_eV": 3.19, "r²SCAN_gap_with_the_coupling_eV": 3.16, "valence_top_at": "zone-boundary point k = (0, 0, 1.5)", "conduction_bottom_at": "near k = (0.08, 0.08, 0)", "valence_spin_splitting_meV": 0, "valence_spin_splitting_coefficient_α_eV_Å": 0, "conduction_spin_splitting_meV": 0, "conduction_spin_splitting_coefficient_α_eV_Å": 0}, "structure": {"cell": {"a": 8.436, "c": 17.702}, "sites": [["Rb", "3a", 0, 0, 0], ["Tl", "6c", 0, 0, 0.2701], ["In", "3b", 0, 0, 0.5], ["Br", "18f", 0.0308, 0.2732, 0.5878]], "relaxed_in": "r²SCAN+rVV10", "starting_structure": "a calculated one from the Alexandria database"}, "ground_state": {"method": "r²SCAN+rVV10", "program": "dft", "energy_above_hull_meV_per_atom": 49, "magnetic_order": "none"}, "notes_on_the_results": {"notes": ["Without the coupling, neither edge is a threefold level that lies clear of the other bands, so no split-off energy is given.", "The remaining notes are on the crystal's structure and ground state.", "The crystal's relaxation began in space group R3 with 10 atoms in the primitive cell, and ended within 0.03 Å of the higher symmetry of space group R-3."]}, "run_times": {"this_property": ["r²SCAN single point, 2 runs (10 atoms): 7 s (3×3×3 k-mesh) and 17 s (5×5×5 k-mesh) on 4 vCPUs (Intel Xeon).", "r²SCAN single point with band energies, 2 runs (10 atoms, 3×3×3 k-mesh): 11 s (bands at 6 k-points) and 30 s (bands at 47 k-points) on 4 vCPUs (Intel Xeon).", "r²SCAN+SOC single point with band energies (10 atoms, 3×3×3 k-mesh, with a search for the band edges over many further k-points): 11 s on 16 vCPUs (Intel Xeon).", "Together these used 7.3 vCPU-minutes."]}}